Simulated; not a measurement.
{"series": "the step H in the O vacancy → the vacancy + H on a nearby anion, in a cell of charge +1, at the O vacancy of orthorhombic HfO₂ in a stack of orthorhombic HfO₂(100) on amorphous SiO₂, by its depth at interface 1, orthorhombic HfO₂(100) under amorphous SiO₂", "what_changes": "its depth, and with it the local bonds and strain, which differ from site to site", "about": "These values are gathered from the members' own records, and the series may have further members that aren't given here. A pair of members is compared in the methods that have both. The methods disagree on it if two put it in opposite orders, each by more than any stated margin, and it's otherwise too close to tell if one is within that margin. Signs are counted likewise. A percentage is null where the mean size is within the margin. Agreement between methods doesn't show that they're right.", "quantities": [{"quantity": "the barrier from the start, in eV", "methods_and_checks": ["Plane-wave PAW DFT, with waves that fade out about a cutoff of 510 eV and end at 561, the one k-point (¼, ¼, ¼) and 0.01 eV of Gaussian smearing. A learned potential proposed each route, and r²SCAN and HSE06 each relaxed its ends and its elastic band, unless a member's note says otherwise. The other hybrids are single points on HSE06's path, and the other functionals on r²SCAN's. Each member has its own lowest route, so the partner atoms can differ, as well as what the series changes. A route has a start and an end. Each is this route's own local minimum, with the reactants or the products side by side, and their lowest form can lie well under it. Against 10 measured activation energies of H₂'s reaction with dangling bonds and of the H's loss, with zero-point terms, HSE06 was 0.35 eV off on average (16% of their size). That missed our marks, but beat predicting no change between like cases. The others' mean misses were: HISS 0.36 eV (17%), r²SCAN 0.39 eV (18%). At the Si and Ge of a channel, its barriers counted from H₂ in the gas were on average 0.33 eV too low (21%), and its energies to free an H atom 0.48 eV too high (18%). Some of the measured barriers count from H₂ dissolved in the oxide, which could move that first error by 0.1 eV (6%) either way. Those are all in Si, SiGe, SiC or SiO₂, and no other material's, passivant's or step's energy was checked."], "members": [{"member": "at a depth of 0.7 Å (O137, which was bonded to two Hf)", "HSE06": 3.1, "HISS": 3.26, "r²SCAN": 3.2}, {"member": "at a depth of 1.8 Å (O121, which was bonded to three Hf)", "HSE06": 3.09, "HISS": 3.31, "r²SCAN": 3.15}, {"member": "at a depth of 3.0 Å (O98, which was bonded to four Hf)", "HSE06": 2.93, "HISS": 3.1, "r²SCAN": 3.05}, {"member": "at a depth of 5.8 Å (O57, which was bonded to three Hf)", "note": "In r²SCAN the end lies under 0.03 eV below the top, and so is hardly a minimum.", "HSE06": 2.87, "HISS": 3.06, "r²SCAN": 2.95}], "agreement": {"margin": 0.05, "all methods": {"on_each_member's_sign": {"agree": 4, "disagree": 0}, "on_each_pair's_order": {"agree": 4, "disagree": 0, "too_close_to_tell": 2}}, "HISS against HSE06": {"on_each_member's_sign": {"agree": 4, "disagree": 0}, "on_each_pair's_order": {"agree": 4, "disagree": 0, "too_close_to_tell": 2}, "mean_difference": 0.185, "mean_absolute_difference_as_percent_of_the_mean_size": 6.2, "mean_absolute_difference_in_changes_between_members_as_percent_of_their_mean_size": 23.5}, "r²SCAN against HSE06": {"on_each_member's_sign": {"agree": 4, "disagree": 0}, "on_each_pair's_order": {"agree": 5, "disagree": 0, "too_close_to_tell": 1}, "mean_difference": 0.09, "mean_absolute_difference_as_percent_of_the_mean_size": 3.0, "mean_absolute_difference_in_changes_between_members_as_percent_of_their_mean_size": 23.5}}}, {"quantity": "the reverse barrier, in eV", "methods_and_checks": ["Plane-wave PAW DFT, with waves that fade out about a cutoff of 510 eV and end at 561, the one k-point (¼, ¼, ¼) and 0.01 eV of Gaussian smearing. A learned potential proposed each route, and r²SCAN and HSE06 each relaxed its ends and its elastic band, unless a member's note says otherwise. The other hybrids are single points on HSE06's path, and the other functionals on r²SCAN's. Each member has its own lowest route, so the partner atoms can differ, as well as what the series changes. A route has a start and an end. Each is this route's own local minimum, with the reactants or the products side by side, and their lowest form can lie well under it. Against 10 measured activation energies of H₂'s reaction with dangling bonds and of the H's loss, with zero-point terms, HSE06 was 0.35 eV off on average (16% of their size). That missed our marks, but beat predicting no change between like cases. The others' mean misses were: HISS 0.36 eV (17%), r²SCAN 0.39 eV (18%). At the Si and Ge of a channel, its barriers counted from H₂ in the gas were on average 0.33 eV too low (21%), and its energies to free an H atom 0.48 eV too high (18%). Some of the measured barriers count from H₂ dissolved in the oxide, which could move that first error by 0.1 eV (6%) either way. Those are all in Si, SiGe, SiC or SiO₂, and no other material's, passivant's or step's energy was checked."], "members": [{"member": "at a depth of 0.7 Å (O137, which was bonded to two Hf)", "HSE06": 0.37, "HISS": 0.44, "r²SCAN": 0.36}, {"member": "at a depth of 1.8 Å (O121, which was bonded to three Hf)", "HSE06": 0.31, "HISS": 0.37, "r²SCAN": 0.24}, {"member": "at a depth of 3.0 Å (O98, which was bonded to four Hf)", "HSE06": 1.15, "HISS": 1.23, "r²SCAN": 1.09}, {"member": "at a depth of 5.8 Å (O57, which was bonded to three Hf)", "note": "In r²SCAN the end lies under 0.03 eV below the top, and so is hardly a minimum.", "HSE06": 0.08, "HISS": 0.12, "r²SCAN": 0.02}], "agreement": {"margin": 0.05, "all methods": {"on_each_member's_sign": {"agree": 3, "disagree": 0, "too_close_to_tell": 1}, "on_each_pair's_order": {"agree": 6, "disagree": 0}}, "HISS against HSE06": {"on_each_member's_sign": {"agree": 4, "disagree": 0}, "on_each_pair's_order": {"agree": 6, "disagree": 0}, "mean_difference": 0.0625, "mean_absolute_difference_as_percent_of_the_mean_size": 13.1, "mean_absolute_difference_in_changes_between_members_as_percent_of_their_mean_size": 4.0}, "r²SCAN against HSE06": {"on_each_member's_sign": {"agree": 3, "disagree": 0, "too_close_to_tell": 1}, "on_each_pair's_order": {"agree": 6, "disagree": 0}, "mean_difference": -0.05, "mean_absolute_difference_as_percent_of_the_mean_size": 10.5, "mean_absolute_difference_in_changes_between_members_as_percent_of_their_mean_size": 5.5}}}, {"quantity": "the reaction energy, in eV", "methods_and_checks": ["Plane-wave PAW DFT, with waves that fade out about a cutoff of 510 eV and end at 561, the one k-point (¼, ¼, ¼) and 0.01 eV of Gaussian smearing. A learned potential proposed each route, and r²SCAN and HSE06 each relaxed its ends and its elastic band, unless a member's note says otherwise. The other hybrids are single points on HSE06's path, and the other functionals on r²SCAN's. Each member has its own lowest route, so the partner atoms can differ, as well as what the series changes. A route has a start and an end. Each is this route's own local minimum, with the reactants or the products side by side, and their lowest form can lie well under it. Against 10 measured activation energies of H₂'s reaction with dangling bonds and of the H's loss, with zero-point terms, HSE06 was 0.35 eV off on average (16% of their size). That missed our marks, but beat predicting no change between like cases. The others' mean misses were: HISS 0.36 eV (17%), r²SCAN 0.39 eV (18%). At the Si and Ge of a channel, its barriers counted from H₂ in the gas were on average 0.33 eV too low (21%), and its energies to free an H atom 0.48 eV too high (18%). Some of the measured barriers count from H₂ dissolved in the oxide, which could move that first error by 0.1 eV (6%) either way. Those are all in Si, SiGe, SiC or SiO₂, and no other material's, passivant's or step's energy was checked."], "members": [{"member": "at a depth of 0.7 Å (O137, which was bonded to two Hf)", "HSE06": 2.73, "HISS": 2.82, "r²SCAN": 2.84}, {"member": "at a depth of 1.8 Å (O121, which was bonded to three Hf)", "HSE06": 2.78, "HISS": 2.94, "r²SCAN": 2.91}, {"member": "at a depth of 3.0 Å (O98, which was bonded to four Hf)", "HSE06": 1.78, "HISS": 1.87, "r²SCAN": 1.96}, {"member": "at a depth of 5.8 Å (O57, which was bonded to three Hf)", "note": "In r²SCAN the end lies under 0.03 eV below the top, and so is hardly a minimum.", "HSE06": 2.79, "HISS": 2.95, "r²SCAN": 2.93}], "agreement": {"margin": 0.05, "all methods": {"on_each_member's_sign": {"agree": 4, "disagree": 0}, "on_each_pair's_order": {"agree": 4, "disagree": 0, "too_close_to_tell": 2}}, "HISS against HSE06": {"on_each_member's_sign": {"agree": 4, "disagree": 0}, "on_each_pair's_order": {"agree": 4, "disagree": 0, "too_close_to_tell": 2}, "mean_difference": 0.125, "mean_absolute_difference_as_percent_of_the_mean_size": 5.0, "mean_absolute_difference_in_changes_between_members_as_percent_of_their_mean_size": 9.1}, "r²SCAN against HSE06": {"on_each_member's_sign": {"agree": 4, "disagree": 0}, "on_each_pair's_order": {"agree": 4, "disagree": 0, "too_close_to_tell": 2}, "mean_difference": 0.14, "mean_absolute_difference_as_percent_of_the_mean_size": 5.6, "mean_absolute_difference_in_changes_between_members_as_percent_of_their_mean_size": 7.1}}}]}